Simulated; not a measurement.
{"material": "amorphous Ge₁₅S₇₀Te₁₅", "nominal_atomic_percent": {"Ge": 15.0, "S": 70.0, "Te": 15.0}, "how_its_cells_were_made": "A learned potential (a NEP) cooled 6 melts of about 100 atoms (starting temperature 1200 K) at 0.7 K/ps, under 0.3 GPa, and another, PET-MAD, annealed them. VASP, in r²SCAN+rVV10 without spin, then relaxed each glass's atoms and volume at 0 K. The melts were cooled under a load, which was chosen to bring six trial glasses near their measured densities. So fast a quench leaves more disorder than a real glass has, and the composition may really crystallise or unmix.", "cell": "Number 6 of 6. One cell's values scatter about the glass's.", "atoms_in_the_cell": {"Ge": 15, "S": 70, "Te": 15}, "structure": {"method": "A learned potential's quench, last relaxed in r²SCAN+rVV10 by our DFT code.", "cubic_cell_side_angstrom": 14.079, "positions_angstrom": {"Ge": [[6.93, 11.74, 0.23], [0.58, 6.21, 4.23], [13.68, 11.86, 1.86], [13.79, 11.14, 8.52], [3.76, 7.62, 5.01], [11.14, 12.93, 7.76], [3.09, 1.29, 7.51], [0.94, 10.3, 13.21], [11.49, 6.58, 5.25], [8.13, 0.29, 12.3], [1.01, 0.85, 1.84], [1.59, 12.48, 6.69], [8.67, 12.11, 9.73], [10.0, 0.93, 5.2], [5.45, 9.14, 2.42]], "S": [[10.44, 10.85, 7.23], [2.78, 3.35, 8.37], [0.21, 8.26, 12.82], [11.86, 0.16, 6.13], [2.3, 6.78, 1.32], [2.95, 5.68, 11.1], [6.26, 4.46, 12.07], [1.53, 5.19, 0.13], [13.7, 12.0, 12.52], [9.5, 10.63, 2.95], [1.82, 11.77, 8.85], [9.3, 12.52, 11.83], [11.87, 4.38, 5.11], [2.16, 13.91, 0.2], [13.79, 11.3, 6.3], [2.65, 5.66, 4.86], [5.56, 2.63, 2.96], [13.76, 4.18, 7.8], [13.62, 2.22, 0.78], [1.11, 0.6, 6.82], [7.69, 13.82, 3.05], [5.61, 7.86, 0.58], [0.92, 3.23, 9.23], [3.42, 9.0, 3.28], [11.41, 3.05, 10.87], [7.79, 3.69, 5.66], [7.14, 4.28, 13.91], [10.64, 9.26, 12.97], [9.76, 1.47, 13.35], [1.44, 10.8, 1.26], [10.9, 7.53, 3.31], [9.96, 7.3, 6.69], [3.14, 8.68, 6.82], [2.27, 1.64, 13.25], [3.12, 4.85, 13.0], [6.5, 11.6, 9.55], [4.79, 1.4, 6.08], [0.64, 7.4, 2.29], [2.94, 10.6, 12.27], [10.04, 10.42, 9.2], [4.19, 1.34, 2.25], [10.8, 1.32, 3.17], [12.6, 12.84, 9.39], [6.35, 13.79, 13.62], [7.35, 1.34, 10.49], [8.32, 13.43, 4.92], [10.02, 4.52, 1.54], [14.07, 13.54, 3.26], [4.29, 7.23, 10.91], [6.88, 8.62, 4.09], [11.15, 11.23, 4.03], [13.39, 4.41, 3.71], [7.19, 5.91, 8.55], [5.51, 11.32, 1.89], [0.28, 1.95, 12.92], [5.92, 6.95, 4.84], [13.11, 9.32, 9.64], [4.07, 14.0, 9.01], [9.85, 5.77, 12.44], [2.39, 2.05, 3.13], [7.49, 8.55, 0.03], [11.26, 1.29, 11.92], [12.43, 12.33, 0.04], [12.81, 5.66, 8.79], [9.24, 13.87, 8.48], [9.42, 2.68, 6.49], [12.75, 10.3, 3.18], [3.12, 12.08, 5.23], [13.52, 7.49, 5.64], [7.12, 10.1, 12.8]], "Te": [[8.9, 6.32, 2.71], [6.2, 3.88, 7.42], [10.03, 7.72, 11.07], [3.1, 9.27, 10.26], [12.05, 4.8, 12.45], [8.88, 2.57, 2.35], [6.63, 9.31, 8.63], [0.51, 7.46, 9.32], [12.31, 8.11, 0.12], [9.23, 12.51, 1.49], [5.65, 4.74, 1.7], [9.56, 5.69, 8.49], [5.89, 13.63, 7.45], [4.68, 10.65, 6.7], [5.35, 2.37, 11.31]]}}, "density": {"method": "The volume that VASP's r²SCAN+rVV10 gave after the learned potential's quench.", "known_error": "It was about 4% under the measured density in 32 chalcogenide glasses and films.", "g_per_cm3": 3.12}, "thermal_conductivity": {"method": "Calculated by the harmonic theory of Allen and Feldman, in r²SCAN+rVV10 without spin, by our plane-wave PAW DFT code. That relaxed the cell's atoms again at its volume, to 0.003 eV/Å, and found its force constants by perturbation theory, at 300 eV and Γ. They were interpolated to 4×4×4 wavevectors, with the long-ranged forces of the Born charges. A mode's diffusivity sums its couplings to the others by the heat flux, and we gave that sum's delta function a Gaussian's standard deviation of 0.55 meV, which is four spacings of the lower half of the modes. The modes have Bose–Einstein statistics, and the structure is frozen at every temperature. Anharmonicity, the long free paths of sound waves, any electrons' heat and a film's interfaces are left out.", "known_error": "It usually reads low, and it failed its check on changes. For about 35 chalcogenide glasses and films at room temperature, it gave a median of about 0.75 of the measured value, and 0.6 to 1.15 for eight in ten. Most bulk selenides read about 0.7, as did Ge₂Sb₂Te₅, the best-measured film, while one laboratory's films and two Te-rich glasses mostly read high. It followed the changes among bulk Ge–Ga–Se glasses, but among like tellurides it did worse than assuming none. Other temperatures are unchecked, and many such glasses soften or crystallise below 600 K.", "at_300_k_w_per_m_k": 0.149, "along_x_y_and_z_at_300_k_w_per_m_k": [0.16, 0.158, 0.128], "by_temperature_w_per_m_k": {"100 K": 0.13, "150 K": 0.14, "200 K": 0.145, "250 K": 0.147, "300 K": 0.149, "400 K": 0.151, "500 K": 0.151, "600 K": 0.152}}, "dielectric_response": {"method": "Perturbation theory in r²SCAN+rVV10 by our DFT code, on one shifted k-point, with the ions' part from the harmonic modes at Γ. One soft mode can dominate that part in a cell.", "known_error": "These weren't checked against measurements, and defect levels in a quenched cell's gap can inflate them. In 99 chalcogenide cells the electronic constant was a median 6% above that of a method in VASP, and the static one 9%. In this cell, the program warned that the k-points may be too few for this response.", "electronic_dielectric_constant": 6.19, "static_dielectric_constant": 8.76, "mean_born_charges_e": {"Ge": 2.62, "S": -0.78, "Te": 1.05}}, "run_times": ["r²SCAN+rVV10 relaxation, perturbation theory with a field and Allen–Feldman sums in our DFT code (100 atoms): 735 s on 16 vCPUs (AMD EPYC)."]}